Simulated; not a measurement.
{"formula": "Hf2Pt3Cu", "space_group": "P4mm", "property": "orbital make-up of the electronic states", "method": {"name": "r²SCAN, with Löwdin's projections of the states", "program": "our DFT code", "known_error": "In our tests on 61 crystals, our DFT code and VASP agreed within 0.05 eV on a centre and 1 point on a share nine times in ten, but another choice of orbitals often changes a share by 10 to 60% of itself, and typically moves a centre by 0.1 eV, or by 0.3 for an early metal's d and 0.7 for a metal's p."}, "notes": ["Our DFT code projects the states on free atoms' orbitals, made orthogonal by Löwdin's method, and our own script averages over energy, so counts and shares are approximate.", "A shell's centre is the mean energy of the middle 80% of its filled states, over all its element's atoms, and its marks are the means around their 10% and 90% points. Its count includes its share of the bonds, so a formally empty shell has one too.", "Energies are from the Fermi level, and states are counted down to −12 eV, or −17 for Hf 5d. A shell may have gaps between its marks, so its centre is a mean and needn't be a level. Weight in a distant band can pull a mark far out, and the centre too.", "Densities of states are of both spins, and are converged to about 5%, except beside narrow peaks and in dips. Those at the Fermi level are averaged over about 0.1 eV, so beside a steep edge they take in its tail.", "The rest of the states lies in shells that aren't named, such as most elements' outer s, or in no orbital, as between the atoms. Most metals' empty p shells aren't projected on, so their neighbours' counts and shares take in part of that weight.", "These states are calculated without spin–orbit coupling, which would split Hf 5d and Pt 5d."], "values": {"filled_shells": {"Hf 5d": {"electrons_per_atom": 3.0, "centre_eV": -3.09, "lower_mark_eV": -5.6, "upper_mark_eV": -0.5}, "Pt 5d": {"electrons_per_atom": 9.0, "centre_eV": -3.42, "lower_mark_eV": -5.2, "upper_mark_eV": -1.5}, "Cu 3d": {"electrons_per_atom": 9.7, "centre_eV": -2.85, "lower_mark_eV": -4.3, "upper_mark_eV": -1.7}}, "states_at_the_fermi_level_per_eV_per_atom": 0.28, "mean_states_per_eV_per_atom_in_ranges_from_the_fermi_level": {"−1.5 to 0 eV": 0.62, "−0.3 to 0 eV": 0.37, "0 to 0.3 eV": 0.28, "0 to 1.5 eV": 0.28}, "shares_at_the_fermi_level_percent": {"Hf 5d": 44, "Pt 5d": 21, "Cu 3d": 1, "the rest": 34}, "states_at_the_fermi_level_per_eV_per_atom_of_its_element": {"Hf 5d": 0.37, "Pt 5d": 0.12, "Cu 3d": 0.022}}, "structure": {"cell": {"a": 3.437, "c": 8.462}, "sites": [["Hf", "1a", 0, 0, 0], ["Hf", "1b", 0.5, 0.5, 0.4968], ["Pt", "1a", 0, 0, 0.3401], ["Pt", "1a", 0, 0, 0.676], ["Pt", "1b", 0.5, 0.5, 0.1428], ["Cu", "1b", 0.5, 0.5, 0.8252]], "relaxed_in": "r²SCAN", "starting_structure": "a calculated one from the Open Quantum Materials Database"}, "ground_state": {"method": "r²SCAN", "program": "our DFT code", "energy_above_hull_meV_per_atom": 24, "magnetic_order": "none"}, "notes_on_the_results": {"notes": ["Within 1.5 eV of the Fermi level the density of states, per eV and atom and averaged over about 0.1 eV, is highest (1.46) at the lower end of that range. Within 1.5 eV of the Fermi level it is lowest (0.22) at +1.30 eV."]}, "run_times": {"this_property": ["Our DFT code, r²SCAN single point with density of states (6 atoms, 500 k-points, 2,888-point k-mesh for the density of states): 98 s on 4 vCPUs (AMD EPYC)."]}}